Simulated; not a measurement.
{"formula": "Cs2CuBr4", "space_group": "Pnma", "property": "magnetic ground state among collinear orders", "method": {"name": "r²SCAN+rVV10", "program": "dft", "known_error": "On insulators without a U in our tests, it told rightly whether a magnet has a net moment or is an antiferromagnet in 124 of 135, missed measured ordered moments by 0.4 μB on average, and gave an order to 9 of 22 that really have none. Its competing phases and elements may have used one too. Put on one zero, their energies agreed within 0.13 meV per atom in nine of ten, but about one magnetic run in fifty ended in another state."}, "notes": ["The moments are spins alone, and a site's is that within a sphere whose radius is about 0.4 of its atom's shortest bond.", "A label such as Br1 counts that element's sites, in the structure's order.", "Without a U, the gap in r²SCAN+rVV10 of a compound with moments on an open d shell can be several times too narrow."], "caution": "Some of these results are doubtful; see the notes after them.", "structure": {"cell": {"a": 10.092, "b": 7.846, "c": 12.761}, "sites": [["Cs", "4c", 0.0069, 0.25, 0.1658], ["Cs", "4c", 0.1267, 0.25, 0.6077], ["Cu", "4c", 0.2299, 0.25, 0.9197], ["Br", "4c", -0.0023, 0.25, 0.8799], ["Br", "4c", 0.3474, 0.25, 0.0816], ["Br", "8d", 0.203, 0.0183, 0.3554]], "relaxed_in": "r²SCAN+rVV10", "starting_structure": "a measured one from the Crystallography Open Database"}, "values": {"magnetic_order": "antiferromagnetic", "kind_of_order_is_decided_in_this_method": true, "net_moment_μB_per_formula_unit": 0.0, "site_moments_μB": {"Cu": [0.51, -0.51], "Br1": [0.06, -0.06], "Br2": [0.08, -0.08], "Br3": [0.07, -0.07]}, "list_of_orders": [{"order": "the ground state's order (spins opposed in half of the Cu–Cu pairs at 6.41 Å and all at 6.65 Å)", "energy_meV_per_magnetic_atom": -1.8}, {"order": "spins opposed in half of the Cu–Cu pairs at 6.41 Å and half at 6.65 Å", "energy_meV_per_magnetic_atom": -1.7}, {"order": "spins opposed in half of the Cu–Cu pairs at 6.41 Å and none at 6.65 Å", "energy_meV_per_magnetic_atom": -1.7}, {"order": "spins opposed in all of the Cu–Cu pairs at 6.41 Å and none at 6.65 Å", "energy_meV_per_magnetic_atom": -1.3}, {"order": "parallel spins", "energy_meV_per_magnetic_atom": 0}]}, "ground_state": {"method": "r²SCAN+rVV10", "program": "dft", "energy_above_hull_meV_per_atom": 11}, "notes_on_the_results": {"notes": ["By their coarse meshes of k-points, the list's energies can be several meV off.", "Spins are opposed in half of the Cu–Cu pairs at 6.41 Å and in all at 6.65 Å. The spins form (210) layers 1.8 to 2.5 Å apart, two up and two down. With its spins parallel, the net moment is 1.00 μB per formula unit, which counts the spin outside the spheres too.", "This is the lowest state found from ten collinear starts. The list's distances and energies, per Cu, are from rougher runs with fewer k-points, on the structure relaxed from parallel spins. With the full k-points, and relaxed only where that promised a gain, this state lies 1.6 meV per Cu below parallel spins. Relaxing this order promised next to no gain, so its structure is the one to which the parallel start relaxed. The list leaves out further states, from −1.2 up."]}}